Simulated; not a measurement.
{"formula": "Mn2VCl6", "space_group": "C2/m", "property": "magnetic ground state among collinear orders", "method": {"name": "r²SCAN+U+rVV10 (U = 1.7 eV on Mn and 1 eV on V)", "program": "dft", "known_error": "On oxides and halides with a U in our tests, it told rightly whether a magnet has a net moment or is an antiferromagnet in 158 of 184, missed measured ordered moments by 0.3 μB on average, and gave an order to 10 of 11 that really have none. Its competing phases and elements may have used any of our builds. Put on one zero, their energies agreed within 0.13 meV per atom in nine of ten, but about one magnetic run in fifty ended in another state."}, "notes": ["The moments are spins alone, and a site's is that within a sphere whose radius is about 0.4 of its atom's shortest bond.", "A label such as Cl1 counts that element's sites, in the structure's order.", "In our tests on five chlorides and bromides, the gap in r²SCAN with a U was up to 1.5 eV too narrow."], "caution": "Some of these results are doubtful; see the notes after them.", "values": {"magnetic_order": "antiferromagnetic", "kind_of_order_is_decided_in_this_method": false, "net_moment_μB_per_formula_unit": 0.0, "site_moments_μB": {"Mn": [4.49, -4.49], "V": [2.49, -2.49], "Cl1": [0.05, -0.05], "Cl2": [0.08, -0.08]}, "list_of_orders": [{"order": "the ground state's order (spins opposed in all of the Mn–V pairs at 3.66 Å, none of the Mn–Mn pairs at 3.68 Å, all at 6.16 Å and none of the Mn–V pairs at 6.17 Å)", "energy_meV_per_magnetic_atom": -7.0}, {"order": "Mn opposed to V (spins opposed in all of the Mn–V pairs at 3.66 Å, none of the Mn–Mn pairs at 3.68 Å, none at 6.16 Å and all of the Mn–V pairs at 6.17 Å)", "energy_meV_per_magnetic_atom": -6.8}, {"order": "spins opposed in all of the Mn–V pairs at 3.66 Å, half of the Mn–Mn pairs at 3.68 Å, 1/3 at 6.16 Å and 1/3 of the Mn–V pairs at 6.17 Å", "energy_meV_per_magnetic_atom": -6.1}, {"order": "parallel spins", "energy_meV_per_magnetic_atom": 0}]}, "structure": {"cell": {"a": 15.672, "b": 3.668, "c": 7.181, "beta": 101.99}, "sites": [["Mn", "4i", 0.3345, 0, 0.67], ["V", "2a", 0, 0, 0], ["Cl", "4i", 0.1628, 0, 0.0848], ["Cl", "4i", 0.1684, 0, 0.5759], ["Cl", "4i", 0.4997, 0, 0.7624]], "relaxed_in": "r²SCAN+U+rVV10 (U = 1.7 eV on Mn and 1 eV on V)", "starting_structure": "a calculated one from the Alexandria database"}, "ground_state": {"method": "r²SCAN+U+rVV10", "program": "dft", "energy_above_hull_meV_per_atom": 0}, "notes_on_the_results": {"notes": ["By their coarse meshes of k-points, the list's energies can be several meV off.", "The magnetic order is undecided, since the lowest states are too close to rank with confidence. One of them has a net moment of 7.0 μB per formula unit, and the values are for another. Spins are opposed in all of the Mn–V pairs at 3.63 Å and in none of the Mn–Mn pairs at 3.67 Å.", "This is the lowest state found from 18 collinear starts. The list's distances and energies, per Mn or V atom, are from rougher runs with fewer k-points, on the structure relaxed from parallel spins. With the two compared states relaxed and with the full k-points, this state lies 8.6 meV per Mn or V atom below parallel spins. The gap depends on the order: in r²SCAN+U+rVV10 and on the same k-points, another state, with a net moment of 7.0 μB per formula unit, has a gap that is 0.09 eV narrower. The list leaves out further states, from −5.9 up."]}}